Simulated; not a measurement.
{"formula": "PtAs2", "space_group": "Pa-3", "property": "a U for most anions' p and metals' d shells, and the gap", "method": {"name": "ACBN0, starting from the crystal as relaxed in r²SCAN", "program": "Octopus 16.4; Quantum ESPRESSO 7.5", "run_in": "PBEsol+U by ACBN0", "as_run": ["Octopus calculated a U, less its J, for each shell below, from its own orbitals and occupations by ACBN0, self-consistently in PBEsol, without spin or spin–orbit coupling and with no atom moved."], "by_quantity": ["band gap: PBEsol with ACBN0's U's"], "in_general": "ACBN0 gives most anions' p shells and most metals' filled or filling d shells a U, from their Hartree–Fock energy, self-consistently in PBEsol without spin–orbit coupling. Its orbitals aren't orthogonalised, which can change gaps by 1 eV. A magnet starts from its ground state's order, and its orbitals' states aren't searched. On 67 crystals, four magnetic, our tests missed measured gaps by 0.5 eV on average, and by up to 2.4. Octopus calculates the U's and the bands, and Quantum ESPRESSO checks the gap with the same U's. Our own scripts read the gaps from them."}, "notes": ["Octopus calculated a U, less its J, for each shell below, from its own orbitals and occupations by ACBN0, self-consistently in PBEsol, without spin or spin–orbit coupling and with no atom moved.", "Hubbard U: Pt 5d 5.04 and As 4p 2.04 eV. No other shell gets one. A state counts towards a U by its share on that shell, so the U is smaller, often by half, where the shell's band mixes with another.", "The band edges were sought on the k-mesh, and at the ground state's own edges and nearest valleys."], "caution": "Some of these results are doubtful; see the notes after them.", "values": {"band_gap_by_ACBN0_in_eV": 0, "mean_U_of_the_most_electronegative_anion's_p_shell_by_ACBN0_in_eV": null}, "structure": {"cell": {"a": 6.009}, "sites": [["Pt", "4a", 0, 0, 0], ["As", "8c", 0.384, 0.384, 0.384]], "relaxed_in": "r²SCAN", "starting_structure": "a measured one from the Crystallography Open Database"}, "notes_on_the_results": {"notes": ["Warning: the run was set up for an insulator, so the U's of this metallic state are not settled.", "Band gap: those U's give none (Quantum ESPRESSO, which checks it, gives none). In plain PBEsol, on the same structure, the gap is 0.16 eV."], "on_the_method": {"caveats": ["Warning: the run was set up for an insulator, so the U's of this metallic state are not settled."]}}, "run_times": {"this_calculation": ["Octopus, PBEsol ACBN0 self-consistent DFT+U ground state with a second run without U (12 atoms, 4×4×4 k-mesh, 36×36×36 real-space grid): 24 min on 32 vCPUs (Intel Xeon)."]}}